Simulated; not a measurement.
{"formula": "Y3Al5O12", "space_group": "Ia-3d", "property": "a dopant's or impurity's charge states, levels and formation energy", "of": {"defect": "B on Y's site"}, "series": ["Guests on Y's site in Y3Al5O12 (Ia-3d)", "B on Y's site in different crystals"], "results": {"r²SCAN": {"method": {"name": "r²SCAN supercell at one k-point, searched from several starting structures in PBEsol, corrected for its size, and set against HSE06's band edges, with the energies of the states that are stable or nearly so from a larger supercell of 160 atoms", "program": "VASP 6.6.1 for the supercells and the alignment of the band edges, and our DFT code for the host's permittivities, gap in HSE06 and competing phases, with our own scripts for the search, the relaxations and the size correction", "known_error": "As it's run here, against 16 measured levels of s and p elements on a site (12 in Si or Ge), this method was 0.09 eV off on average, or 7% of the gap (34% at worst), where guessing mid-gap is 31% off. That passed our mark. It gave no value for 2 more. The tests of the method as it's run here weren't blind: the calculation, and our rules for which values count, were refined after results on those cases had been seen, though nothing was fitted to them. Localised holes have come out as much as 0.8 eV too deep, which for Zn in Ga₂O₃ was 108% of the measured depth. Formation energies were checked only for 8 interstitial 3d metals in Si, and were 0.43 eV (16%) from measured ones on average, and mostly too low.", "formation_energies": "They are VASP's, all lowered by 0.10 eV, which is our DFT code's difference from it on single points at a charge of 0, each with its own elements. That is because VASP's PAW files here are lighter."}, "values": {"host_band_gap_in_HSE06_eV": 6.25, "stable_charges": [1, 0, -1, -2], "further_charges_may_be_stable": true, "transition_levels": [{"charges": "+1/0", "rests_on": "the carrier's orbital in the distorted cell without it, which avoids self-interaction", "above_valence_band_eV": 1.63, "below_conduction_band_eV": 4.62, "kind": "hole localised at the defect"}, {"charges": "0/-1", "above_valence_band_eV": 5.89, "below_conduction_band_eV": 0.36}, {"charges": "-1/-2", "above_valence_band_eV": 5.91, "below_conduction_band_eV": 0.34}], "formation_energy_with_fermi_level_at_valence_band_top_eV": {"+2": 2.77, "+1": 2.04, "0": 3.67, "-1": 9.57, "-2": 15.48}, "formation_energy_with_fermi_level_in_mid_gap_eV": 3.67, "growth_for_these_energies": {"favours_the_defect": "most", "chemical_potentials_from_elements_at_0_K_eV": {"B": -5.15, "Y": -8.43}, "in_equilibrium_with": ["solid Al₂O₃ from the Materials Project", "solid YBO₃ from the Materials Project"]}, "unpaired_electrons": {"+1": 1, "0": 0, "-1": 1, "-2": 0}, "capture_of_a_carrier": {"charge_before": 1, "captures": "electron", "zero_phonon_line_eV": 4.62, "relaxation_energy_eV": 1.27, "mean_phonon_energy_meV": 71, "huang_rhys_factor": 18.0, "classical_barrier_to_nonradiative_capture_eV": 2.21, "emission_peak_if_radiative_eV": 3.35, "emission_width_at_300_K_eV": 0.75}}, "bader_charges": {"method": "Bader's partition of r²SCAN's density in our DFT code, on VASP's structures and spins, in units of e. They are usually much smaller than formal charges.", "by_the_cell's_charge": {"0": {"guest": 2.43, "atom_that_it_replaces": 2.25, "nearest_neighbours": [{"element": "O", "count": 3, "mean_charge": -1.69, "in_the_perfect_crystal": -1.64}]}, "−1": {"guest": 1.69, "atom_that_it_replaces": 2.25, "nearest_neighbours": [{"element": "O", "count": 3, "mean_charge": -1.7, "in_the_perfect_crystal": -1.64}]}, "−2": {"guest": 1.09, "atom_that_it_replaces": 2.25, "nearest_neighbours": [{"element": "O", "count": 2, "mean_charge": -1.71, "in_the_perfect_crystal": -1.64}]}}}, "second_code": {"method": "Our DFT code repeated the stable states in r²SCAN as single points on VASP's structures and spins, with its own PAW files and its own energies of the elements. It then searched each for a lower electronic state, with the spin free and the atoms held. The structures, the band edges, any change in a larger supercell and any hydrogen-like estimate are taken from the first calculation, so those aren't checked. For a localised carrier only the closed shell at its structure was repeated, since its energy is taken from that.", "levels_above_valence_band": {"(+1/0)": {"VASP_eV": 1.63, "dft_eV": 1.62, "difference_as_percent_of_the_gap": -0.3}, "(0/−1)": {"VASP_eV": 5.89, "dft_eV": 5.96, "difference_as_percent_of_the_gap": 1.0}, "(−1/−2)": {"VASP_eV": 5.91, "dft_eV": 5.89, "difference_as_percent_of_the_gap": -0.4}}, "formation_energy_from_the_elements_in_mid_gap": {"VASP_eV": 7.05, "dft_eV": 6.95, "difference_as_percent": -1.4}, "search_by_charge": {"0": "It found no state more than 0.05 eV lower.", "−1": "It found no state more than 0.05 eV lower.", "−2": "It found no state more than 0.05 eV lower."}}, "g0w0": {"method": "Our DFT code ran G₀W₀ from r²SCAN, without spin–orbit coupling, on the host's own cell, with a k-mesh of 2×2×2, and on the defect's closed shells, with the supercell's 80 sites and one k-point. A closed shell's quasiparticle gives the level with the atoms held, and our own code corrects that for the cell's size, taking its charge as a point. VASP's energy of the relaxation that follows is added where an electron leaves, and subtracted where one arrives. A level that takes several electrons at once is the mean of its steps. These levels weren't converged in the cell's size or checked against measurements, and a d or f level can depend strongly on the functional from which G₀W₀ starts.", "host's_gap_eV": 7.38, "levels": {"(−1/−2)": {"r²SCAN's_level_as_percent_of_HSE06's_gap": 95, "G₀W₀'s_level_above_its_valence_band_eV": 6.38, "as_percent_of_its_gap": 86, "steps": [{"from_charge": -2, "to_charge": -1, "G₀W₀'s_level_with_the_atoms_held_eV": 3.89, "r²SCAN's_relaxation_energy_eV": 2.58, "change_in_a_larger_supercell_eV": -0.1}]}}}}, "HSE06": {"method": {"name": "HSE06 supercell at one k-point, with the atoms relaxed from where r²SCAN left them after a search in PBEsol, and also from where the other hybrid did, and corrected for its size, with r²SCAN's changes of energy in a larger supercell of 160 atoms", "program": "Our DFT code, after the semilocal runs in VASP 6.6.1, with our own scripts for the search, the relaxations and the size correction", "known_error": "As it's run here, against 18 measured levels of s and p elements on a site (13 in Si or Ge), this method was 0.08 eV off on average, or 9% of the gap (36% at worst), and mostly too high, where guessing mid-gap is 32% off. That passed our mark. The tests of the method as it's run here weren't blind: the calculation, and our rules for which values count, were refined after results on those cases had been seen, though nothing was fitted to them. It usually binds a localised hole less deeply than the study in r²SCAN does."}, "values": {"host_band_gap_eV": 6.28, "stable_charges": [1, 0, -2], "further_charges_may_be_stable": true, "transition_levels": [{"charges": "+1/0", "above_valence_band_eV": 1.05, "below_conduction_band_eV": 5.23}, {"charges": "0/-2", "above_valence_band_eV": 5.97, "below_conduction_band_eV": 0.31}], "capture_of_a_carrier": {"charge_before": 1, "captures": "electron", "zero_phonon_line_eV": 5.23, "relaxation_energy_eV": 1.45, "mean_phonon_energy_meV": 67, "huang_rhys_factor": 21.6, "classical_barrier_to_nonradiative_capture_eV": 2.48, "emission_peak_if_radiative_eV": 3.79, "emission_width_at_300_K_eV": 0.79}}}, "DD-RSH-CAM": {"method": {"name": "DD-RSH-CAM supercell at one k-point, with the atoms relaxed from where r²SCAN left them after a search in PBEsol, and also from where the other hybrid did, and corrected for its size, with r²SCAN's changes of energy in a larger supercell of 160 atoms", "program": "Our DFT code, after the semilocal runs in VASP 6.6.1, with our own scripts for the search, the relaxations and the size correction", "known_error": "As it's run here, against 16 measured levels of s and p elements on a site (13 in Si or Ge), this method was 0.10 eV off on average, or 10% of the gap (42% at worst), and mostly too high, where guessing mid-gap is 31% off. That passed our mark. It gave no value for 2 more. The tests of the method as it's run here weren't blind: the calculation, and our rules for which values count, were refined after results on those cases had been seen, though nothing was fitted to them. Localised holes have come out over 1 eV too deep, which for Li in MgO is over 150% of the measured depth."}, "values": {"host_band_gap_eV": 8.08, "stable_charges": [1, 0, -2], "further_charges_may_be_stable": true, "transition_levels": [{"charges": "+1/0", "above_valence_band_eV": 2.49, "below_conduction_band_eV": 5.59}, {"charges": "0/-2", "above_valence_band_eV": 7.29, "below_conduction_band_eV": 0.79}], "capture_of_a_carrier": {"charge_before": 1, "captures": "electron", "zero_phonon_line_eV": 5.59, "relaxation_energy_eV": 1.64, "mean_phonon_energy_meV": 66, "huang_rhys_factor": 24.9, "classical_barrier_to_nonradiative_capture_eV": 2.37, "emission_peak_if_radiative_eV": 3.95, "emission_width_at_300_K_eV": 0.84}}}}, "agreement": "The functionals r²SCAN, HSE06 and DD-RSH-CAM agree that this defect can turn positive (a donor level) or negative (an acceptor level), but not on its charges: in r²SCAN it is stable at a charge of +1, 0, −1 and −2; in HSE06 and DD-RSH-CAM at +1, 0 and −2. A level counts here however deep it is, and needn't dope the crystal. Further charges may be stable in each. Of the levels that can be compared, (+1/0) differs most: r²SCAN, HSE06 and DD-RSH-CAM put it 26%, 17% and 31% of the way up their gaps, and differ by 14% of the gap. These results aren't independent: the hybrids start from r²SCAN's structures and spins, or from each other's, and try no other charge, and r²SCAN takes HSE06's band edges.", "formation_energy_from_the_elements_in_mid_gap": {"about": "The guest comes from its element at 0 K, and any atom that it replaces returns to its own, so no compound limits their chemical potentials. The Fermi level is in the middle of HSE06's gap, and each method has its own lowest charge there. The elements have r²SCAN's structures and magnetic orders in each method, but for weak moments and moves worth under 0.05 eV, and any change that r²SCAN found in a larger supercell is added in each. Unless it's noted otherwise, the r²SCAN and rev-vdW-DF2 values are VASP's, shifted by our DFT code's difference from it on single points in r²SCAN. The HSE06 value comes from the same code and supercells as its levels, with no dispersion forces. The rev-vdW-DF2 value comes from single points in VASP on r²SCAN's structures and spins, at each charge within 0.5 eV of the lowest in r²SCAN. HSE06's and rev-vdW-DF2's formation energies haven't been checked against measurements. HSE06's value rests on elemental Y, and a hybrid is poorly suited to a metal with partly filled d bands.", "r²SCAN": {"program": "VASP, shifted towards our DFT code", "charge": 0, "energy_eV": 6.95}, "HSE06": {"program": "our DFT code", "charge": 0, "energy_eV": 6.62, "by_charge_with_fermi_level_at_valence_band_top_eV": {"+1": 5.57, "0": 6.62, "−2": 18.56}}, "rev-vdW-DF2": {"program": "VASP, shifted towards our DFT code", "charge": 0, "energy_eV": 6.76}, "agreement": {"on_the_sign": "they agree", "spread_eV": 0.33, "spread_as_percent_of_the_mean_size": 5}}, "explaining_quantities": {"about": "These are for the first supercell, and the charges that came out stable, except those whose energy is only an estimate. Each functional relaxes from the last one's structure, and stops once it's predicted to gain under 8 meV more (16 in r²SCAN, after its first step), so distances may be a few hundredths of an Å off its own minimum, or still the last one's. One k-point can split bonds that should be equal, by as much as 6% for a soft centre in a narrow gap, and so a splitting of that size doesn't show a real distortion. A guest's move off its site may be false too. Orbitals are Kohn–Sham ones at the supercell's one k-point, which misses the band edges, and count from that functional's own valence-band top with no correction for the cell's charge, so they aren't transition levels. The nearest atoms needn't all be bonded.", "host_band_edges_on_r²SCAN's_structure_with_the_mean_potentials_aligned": {"r²SCAN": {"valence_band_top_eV": 0.0, "conduction_band_bottom_eV": 5.12}, "HSE06": {"valence_band_top_eV": -0.83, "conduction_band_bottom_eV": 5.42}}, "host_static_permittivity_in_r²SCAN_principal_values": [11.2, 11.2, 11.2], "r²SCAN": {"moments_and_shares": "within VASP's atomic spheres", "nearest_atoms_of_the_replaced_atom_Å": {"O": [2.31, 2.31, 2.31, 2.31, 2.44, 2.44, 2.44, 2.44]}, "by_charge": {"+1": {"nearest_atoms_Å": {"O": [1.39, 1.4, 1.4, 2.46], "Al": [2.41, 2.55, 2.83, 2.9]}, "guest_off_its_site_Å": 1.51, "largest_move_of_a_host_atom_Å": 0.57, "percent_of_the_trapped_carrier_on_the_guest": 0}, "0": {"nearest_atoms_Å": {"O": [1.39, 1.4, 1.41, 2.48], "Al": [2.39, 2.54, 2.81, 2.89]}, "guest_off_its_site_Å": 1.53, "largest_move_of_a_host_atom_Å": 0.57, "the_cell's_moment_μB": 0, "highest_filled_orbital": {"eV": 0.55, "percent_on_the_guest": 0}, "lowest_empty_orbital": {"eV": 5.39, "percent_on_the_guest": 0}}, "-1": {"nearest_atoms_Å": {"O": [1.52, 1.52, 1.53, 2.87, 2.92], "Al": [2.53, 2.77, 2.84]}, "guest_off_its_site_Å": 1.19, "largest_move_of_a_host_atom_Å": 0.53, "the_cell's_moment_μB": 1, "moment_on_the_guest_μB": 0.42, "highest_filled_orbital": {"eV": 4.06, "percent_on_the_guest": 59}, "lowest_empty_orbital": {"eV": 5.41, "percent_on_the_guest": 0}}, "-2": {"nearest_atoms_Å": {"O": [1.43, 1.46, 2.41, 2.69, 2.8], "Al": [2.3], "Y": [2.49, 2.58]}, "guest_off_its_site_Å": 1.6, "largest_move_of_a_host_atom_Å": 0.29, "the_cell's_moment_μB": 0, "highest_filled_orbital": {"eV": 2.92, "percent_on_the_guest": 36}, "lowest_empty_orbital": {"eV": 5.42, "percent_on_the_guest": 0}}}}, "HSE06": {"moments_and_shares": "Hirshfeld's and Voronoi's, in our DFT code", "nearest_atoms_of_the_replaced_atom_Å": {"O": [2.3, 2.3, 2.31, 2.31, 2.44, 2.44, 2.44, 2.44]}, "by_charge": {"+3": {"is_settled": false, "nearest_atoms_Å": {"O": [1.49, 1.49, 1.5, 1.54, 2.4, 2.67], "Al": [2.33, 2.79]}, "guest_off_its_site_Å": 1.05, "largest_move_of_a_host_atom_Å": 1.84, "the_cell's_moment_μB": 1, "moment_on_the_guest_μB": 0.0, "highest_filled_orbital": {"eV": 0.14, "percent_on_the_guest": 0}, "lowest_empty_orbital": {"eV": 1.8, "percent_on_the_guest": 1}}, "+1": {"nearest_atoms_Å": {"O": [1.38, 1.39, 1.39, 2.45], "Al": [2.38, 2.53, 2.8, 2.89]}, "guest_off_its_site_Å": 1.56, "largest_move_of_a_host_atom_Å": 0.56, "the_cell's_moment_μB": 1, "moment_on_the_guest_μB": 0.0, "highest_filled_orbital": {"eV": 0.41, "percent_on_the_guest": 0}, "lowest_empty_orbital": {"eV": 2.15, "percent_on_the_guest": 0}}, "0": {"nearest_atoms_Å": {"O": [1.38, 1.39, 1.4, 2.46], "Al": [2.39, 2.54, 2.81, 2.9]}, "guest_off_its_site_Å": 1.55, "largest_move_of_a_host_atom_Å": 0.56, "the_cell's_moment_μB": 0, "highest_filled_orbital": {"eV": 0.48, "percent_on_the_guest": 0}, "lowest_empty_orbital": {"eV": 6.58, "percent_on_the_guest": 0}}, "-2": {"nearest_atoms_Å": {"O": [1.42, 1.45, 2.4, 2.71, 2.81], "Al": [2.29], "Y": [2.49, 2.58]}, "guest_off_its_site_Å": 1.61, "largest_move_of_a_host_atom_Å": 0.3, "the_cell's_moment_μB": 0, "highest_filled_orbital": {"eV": 3.23, "percent_on_the_guest": 48}, "lowest_empty_orbital": {"eV": 6.59, "percent_on_the_guest": 0}}}}, "DD-RSH-CAM": {"moments_and_shares": "Hirshfeld's and Voronoi's, in our DFT code", "nearest_atoms_of_the_replaced_atom_Å": {"O": [2.3, 2.3, 2.3, 2.3, 2.46, 2.46, 2.46, 2.46]}, "by_charge": {"+4": {"is_settled": false, "nearest_atoms_Å": {"O": [1.39, 1.39, 1.44, 2.09, 2.85], "Al": [2.19, 2.74], "Y": [2.87]}, "guest_off_its_site_Å": 1.24, "largest_move_of_a_host_atom_Å": 1.6, "the_cell's_moment_μB": 0, "highest_filled_orbital": {"eV": 0.11, "percent_on_the_guest": 0}, "lowest_empty_orbital": {"eV": 7.56, "percent_on_the_guest": 3}}, "+3": {"is_settled": false, "nearest_atoms_Å": {"O": [1.48, 1.5, 1.5, 1.51, 2.39, 2.8], "Al": [2.36, 2.81]}, "guest_off_its_site_Å": 1.02, "largest_move_of_a_host_atom_Å": 1.88, "the_cell's_moment_μB": 1, "moment_on_the_guest_μB": 0.0, "highest_filled_orbital": {"eV": 0.17, "percent_on_the_guest": 0}, "lowest_empty_orbital": {"eV": 4.67, "percent_on_the_guest": 0}}, "+1": {"nearest_atoms_Å": {"O": [1.37, 1.38, 1.39, 2.42], "Al": [2.38, 2.51, 2.79, 2.89]}, "guest_off_its_site_Å": 1.59, "largest_move_of_a_host_atom_Å": 0.56, "the_cell's_moment_μB": 1, "moment_on_the_guest_μB": 0.0, "highest_filled_orbital": {"eV": 0.41, "percent_on_the_guest": 0}, "lowest_empty_orbital": {"eV": 4.96, "percent_on_the_guest": 0}}, "0": {"nearest_atoms_Å": {"O": [1.37, 1.38, 1.39, 2.44], "Al": [2.37, 2.52, 2.8, 2.88]}, "guest_off_its_site_Å": 1.59, "largest_move_of_a_host_atom_Å": 0.57, "the_cell's_moment_μB": 0, "highest_filled_orbital": {"eV": 0.47, "percent_on_the_guest": 0}, "lowest_empty_orbital": {"eV": 8.4, "percent_on_the_guest": 0}}, "-2": {"nearest_atoms_Å": {"O": [1.4, 1.44, 2.4, 2.74, 2.86], "Al": [2.28], "Y": [2.5, 2.6]}, "guest_off_its_site_Å": 1.61, "largest_move_of_a_host_atom_Å": 0.31, "the_cell's_moment_μB": 0, "highest_filled_orbital": {"eV": 3.74, "percent_on_the_guest": 50}, "lowest_empty_orbital": {"eV": 8.4, "percent_on_the_guest": 0}}}}}, "structure": {"host": {"relaxed_in": "r²SCAN", "relaxed_by": "our DFT code", "cell": {"a": 12.01}, "sites": [["Y", "24c", 0.125, 0, 0.25], ["Al", "16a", 0, 0, 0], ["Al", "24d", 0.375, 0, 0.25], ["O", "96h", 0.0307, 0.0504, 0.649]], "starting_structure": "a measured one from the Crystallography Open Database"}, "defect_in_r²SCAN": {"supercell_vectors_Å": [[6.005, 6.005, -6.005], [6.005, 6.005, 6.005], [6.005, -6.005, -6.005]], "the_16_nearest_atoms_from_the_guest_by_charge_Å": {"+1": [["O", -0.03, -0.62, 1.24], ["O", -0.77, 1.14, -0.24], ["O", 1.02, -0.12, -0.95], ["Al", 1.06, 2.02, -0.79], ["O", 1.62, 1.55, 1.01], ["Al", 1.12, 0.41, 2.26], ["Al", 2.46, -1.19, -0.73], ["Al", -2.1, 1.84, 0.78], ["O", 1.49, -2.55, -0.11], ["O", -2.47, -1.82, 0.53], ["O", -2.45, -0.47, -2.06], ["O", -2.65, 0.58, 1.87], ["O", 0.39, 2.1, -2.51], ["Al", -2.21, -1.23, 2.22], ["Y", -2.05, 1.73, -2.31], ["O", 3.58, -0.57, 0.44]], "0": [["O", -0.06, -0.6, 1.25], ["O", 1.05, -0.07, -0.93], ["O", -0.78, 1.14, -0.26], ["Al", 1.08, 1.98, -0.8], ["O", 1.63, 1.55, 1.02], ["Al", 1.11, 0.4, 2.25], ["Al", 2.4, -1.29, -0.7], ["Al", -2.11, 1.83, 0.78], ["O", 1.47, -2.58, -0.08], ["O", -2.49, -1.84, 0.51], ["O", -2.45, -0.5, -2.06], ["O", -2.66, 0.56, 1.86], ["O", 0.39, 2.1, -2.53], ["Al", -2.19, -1.25, 2.2], ["Y", -2.05, 1.71, -2.31], ["Y", 0.98, -2.72, 2.12]], "-1": [["O", 1.3, 0.2, -0.76], ["O", -0.54, 1.42, -0.08], ["O", 0.08, -0.39, 1.48], ["Al", 1.24, 2.13, -0.57], ["Al", 1.26, 0.61, 2.39], ["Al", 2.6, -1.03, -0.52], ["O", 1.87, 1.79, 1.23], ["O", 1.71, -2.36, 0.1], ["Al", -1.86, 2.07, 0.94], ["O", -2.34, -1.65, 0.7], ["O", -2.33, -0.26, -1.93], ["Al", -1.9, -0.99, 2.34], ["O", -2.44, 0.81, 2.02], ["O", 0.6, 2.34, -2.35], ["Y", -1.82, 1.93, -2.11], ["Al", -3.23, -0.96, -0.62]], "-2": [["O", 1.41, -0.2, 0.17], ["O", -0.47, 0.92, 1.03], ["Al", 1.31, 1.76, 0.67], ["O", 0.67, 2.03, -1.11], ["Y", -1.82, 1.41, -0.96], ["Y", 1.02, 0.02, -2.37], ["O", -2.44, -0.82, -0.76], ["O", -0.08, -1.9, -2.05], ["Al", 2.59, -1.5, 0.64], ["Al", -1.81, 1.54, 2.09], ["O", -1.26, 0.33, -2.89], ["O", 1.81, 1.25, 2.42], ["O", -0.04, -1.05, 3.16], ["Al", -1.83, -1.47, -2.38], ["O", 1.62, -2.77, 1.27], ["Al", -3.26, -1.48, 0.6]]}}}, "notes": {"on all the methods": ["Charges from +4 to −2 were calculated, in a supercell of 80 atoms whose images lie 10.4 Å apart. There, at one mean-value k-point, away from Γ, VASP relaxed 127 defect structures with PBEsol, and then, with r²SCAN, the best at each charge that the defect held. A relaxation stops, often at its first step in the second functional, once it is predicted to gain under 4 meV more in the first or 8 meV in the second (16 after its first step), and that gain is counted. One that runs out of steps may have up to 50 meV left. The size correction (after Kumagai and Oba) uses a static permittivity of 11.2. Of the structures in PBEsol, 72 began from random distortions, at charges of +4, +3, +2, 0, −1 and −2, and nine of these came to no usable end. Where PBEsol left other forms near the best there, the lowest few were relaxed in r²SCAN too. Last, twelve in PBEsol began from the best structure of a nearby charge. That stage, with its finds carried to nearby charges, lowered the first supercell's own state by 0.73 eV at +1 and 0.90 eV at 0.", "An electron that might trap itself beside it wasn't sought.", "Only the nearest neighbours are listed, so longer bonds may be left out.", "Every value leaves out spin–orbit coupling, which in r²SCAN hardly changes the host's gap.", "The host was relaxed with its symmetry kept. On a coarser k-mesh that both codes took, VASP's gap with the supercell's PAW files differs from our DFT code's in HSE06 by +0.012 eV (+0.2%).", "DD-RSH-CAM's share of exact exchange comes from the electronic permittivity in r²SCAN, and wasn't made self-consistent. Fitted to the screening in the random-phase approximation on r²SCAN's bands, its inverse range is 1.45 Å⁻¹.", "The search can still miss a lower structure. In 91 settled defects of a random sample, twelve further random starting structures at each charge that they held lowered the least energy at some Fermi level by over 0.1 eV in 11, in r²SCAN's first supercell. The median of those falls was 0.4 eV (17% of the gap), and the largest 1.9 eV. Counting unstable charges too, 27 of 424 states fell by over 0.1 eV. This record's values include no such further random structures.", "To scale any error here, 0.1 eV is 1.6% of this crystal's gap in HSE06. The tests and other runs of ours that the methods' notes cite mostly used earlier builds of the programs."], "on r²SCAN": ["Aligned by the mean electrostatic potential, HSE06's valence-band top lies 0.83 eV below r²SCAN's, and its conduction-band bottom 0.31 eV above r²SCAN's, whose gap is 5.12 eV with the supercell's settings. Unless it is said below, a deep level stays put while those edges move, so its depth changes by that edge's shift.", "With r²SCAN, VASP also relaxed the states that are stable or nearly so in a larger supercell, of 160 atoms whose images lie 12.0 Å apart, and corrected them likewise. That changed their energies by +0.04 eV at +1 with the hole trapped, +0.05 eV at 0, +0.02 eV at −1 and −0.08 eV at −2. The results include those changes, while the structures and the relaxation that follows a capture are the first cell's. Any other charge takes the change of the nearest one that was repeated without a trapped carrier. Counting from the valence-band top, the first cell alone gave (+1/0) at 1.62 eV; (0/−1) at 5.93 eV; (−1/−2) at 6.01 eV.", "At the level (+1/0) the hole is localised on a single O (one with 2 Al and 1 Y neighbours). Its energy is taken from the orbital that it empties, in the distorted cell with that orbital filled, since r²SCAN would spread it out, and moves with the valence-band top from r²SCAN to HSE06.", "At a charge of 0, it has 3 O at 1.40 Å, where Y had 8 O at 2.31 to 2.44 Å (of which 5 O are now 2.97 to 4.02 Å away), and lies 1.5 Å off the site. At a charge of −1, with one unpaired electron and 73% of the atoms' spin on one B, it has 3 O at 1.52 Å, where Y had 8 O at 2.31 to 2.44 Å (of which 5 O are now 2.92 to 3.73 Å away), and lies 1.2 Å off the site. At a charge of −2, it has 2 O at 1.43 to 1.46 Å, where Y had 8 O at 2.31 to 2.44 Å (of which 6 O are now 2.69 to 4.09 Å away), and lies 1.6 Å off the site. At a charge of +1 the defect has the localised hole. 79% of its orbital is on one O. The O's 2 bonds to Al, of 1.71 to 1.84 Å, lengthen by 0.09 Å, and its bond to Y, of 2.26 Å, lengthens by 0.21 Å.", "At a charge of +2 it or the atoms near it can rearrange, but the best such structure that was found misses being stable by 0.74 eV where it comes nearest: it has 5 O at 1.47 to 2.40 Å, where Y had 8 O at 2.31 to 2.44 Å (of which 3 O are now 2.80 to 3.32 Å away), and lies 0.9 Å off the site, and one O atom has moved 1.8 Å towards the defect's site, and two O have formed a bond of 1.48 Å.", "At a charge of +1 the defect can capture an electron from the conduction-band bottom, which frees 4.62 eV. The atoms then move, by 2.0 amu^½ Å in mass-weighted distance, and give 1.27 eV to phonons, so the emission peaks at 3.35 eV. Of that relaxation, 0.41 eV is the correction for the cell's size, mostly for the ions' polarisation beyond it. The motion and its forces are only those within the cell. By the forces that set off that motion, the phonons' mean energy is 71 meV, and so the Huang–Rhys factor is 18. That makes the band 0.71 eV wide at half its height in the cold, and 0.75 eV at 300 K. The two states' parabolas cross 2.2 eV up, which is the classical barrier to capture without light. Any error in HSE06's gap passes into these energies. Stiff modes rule the phonons' mean energy, so the Huang–Rhys factor is a lower bound. The electron is taken from its band's edge, though by this method it first traps itself in this crystal, by perhaps 0.25 eV, which would lower the zero-phonon line by as much. In our tests of an earlier version of this method in GaN, emission peaks were 0.15 to 0.9 eV too low, or 4 to 26% of its gap.", "These further numbers aren't settled. A state at a charge of +3 isn't counted, since this method can't put a further, loosely held hole on the same footing as the trapped first one. If it is counted, then by r²SCAN's own states, at +4, +3, +2, +1, 0, −1 and −2, without the trapped one, (+3/+1) lies 0.13 eV above the valence-band top.", "By this method a hole also traps itself in the perfect crystal, by 0.66 eV, so no more than the rest of its depth binds it to the defect.", "O₂ is taken as no richer than at 1000 K and 1 bar, and all else is at 0 K.", "By this method, the last electron at a charge of −1 and −2 is bound hardly more deeply, if at all, than one that traps itself in the perfect crystal, which gains perhaps 0.25 eV with its self-interaction avoided. So it may belong or pass to the host, and those charges may not be stable. The charge −1 is stable by only 0.01 eV, which is within this method's error, so it may not be stable at all. HSE06 often makes so wide a gap too narrow, by a few tenths of an eV or, in the widest, by over 2 eV, so levels may lie further from one edge or both than is given, and one just inside the true gap may be missed. The edges' error also passes into the formation energies of charged states, and of those with a shallow or localised carrier.", "The chemical potentials rest on energies at 0 K in r²SCAN, by our DFT code, of the elements, the host and any competing phases, each relaxed within its symmetry and searched for lower magnetic states in small cells. Those phases were picked from lists of known and predicted crystals by earlier calculations and learned potentials' estimates, so one may have been missed. Unmeasured cells that seem to be only the host with a little of the guest weren't counted.", "The formation energy depends only on the difference between the two chemical potentials, and other pairs may give the same."], "on HSE06": ["Our DFT code then relaxed the perfect cell and ten of the defect's structures in HSE06, on the same lattice. The perfect cell's atoms moved by up to 0.01 Å, which gained 0.02 eV, and the defect's structures were given the same moves beforehand. The valence-band top and the gap of 6.28 eV are HSE06's by our DFT code for the crystal's own cell, whose atoms were relaxed likewise, but on a k-mesh and with its symmetry kept. That widened the gap by 0.03 eV.", "At a charge of +3, some of the holes are in a bond between the host's own O atoms. In HSE06 the lowest such bond that we found in the perfect crystal, calculated likewise, has its own level (+2/0) 0.34 eV above the valence-band top. The defect's state in HSE06 lies 0.39 eV higher than it would with such holes in such bonds far away (by that bond's energy in the first supercell), so they are taken as the host's, and that method counts no charge from +3 up. Whether a charge more positive than +1 is stable isn't known.", "At each structure's end our DFT code searched for a lower electronic state, with the net spin free. The atoms were held in that search, so it can miss a state that is lower only once they have moved. For the states that count it found none more than 0.03 eV lower.", "At a charge of +4 the defect was also relaxed from the structure and spin that it has in DD-RSH-CAM, which gave no clearly lower state that it holds tightly. At a charge of +3 the defect was also relaxed from the structure and spin that it has in DD-RSH-CAM, which gave no clearly lower state that it holds tightly.", "With r²SCAN, VASP also relaxed the states that are stable or nearly so in a larger supercell, of 160 atoms whose images lie 12.0 Å apart, and corrected them likewise. That changed their energies by +0.04 eV at +1, +0.05 eV at 0, +0.02 eV at −1 and −0.08 eV at −2. HSE06 wasn't run in that cell, and its energies at those charges are given the same changes. Any other charge takes the change of the nearest one that was repeated without a trapped carrier. Where its own hole is spread and not trapped, that state takes the change of the one without it.", "As the Fermi level rises through the gap, the defect's charge seems to go from +3 to +1, then 0, then −2. (+3/+1) isn't settled, and came out 0.17 eV above the valence-band top and 6.11 eV below the conduction-band bottom. It takes more than one electron at once (negative U), and there the charge +2 lies 0.10 eV higher. (+1/0) lies 1.05 eV above the valence-band top and 5.23 eV below the conduction-band bottom. (0/−2) lies 5.97 eV above the valence-band top and 0.31 eV below the conduction-band bottom. It takes more than one electron at once (negative U), and there the charge −1 lies 0.17 eV higher.", "Counting from the valence-band top, the study from r²SCAN's energies, in HSE06's gap of 6.25 eV on r²SCAN's structure, has (+1/0) at 1.63 eV; (0/−1) at 5.90 eV; (−1/−2) at 5.91 eV. That study's energy at a charge of +1 isn't plain r²SCAN's, whose self-interaction tends to spread a carrier. The trapped hole's energy is taken from its orbital, as calculated in the same structure without that carrier.", "At a charge of 0, it has 3 O at 1.39 Å, where Y had 8 O at 2.30 to 2.44 Å (of which 5 O are now 2.99 to 4.05 Å away), and lies 1.5 Å off the site. At a charge of +1, with one unpaired electron and 79% of the atoms' spin on one O, it has 3 O at 1.39 Å, where Y had 8 O at 2.30 to 2.44 Å (of which 5 O are now 2.99 to 4.06 Å away), and lies 1.6 Å off the site. At a charge of −2, it has 2 O at 1.42 to 1.45 Å, where Y had 8 O at 2.30 to 2.44 Å (of which 6 O are now 2.71 to 4.11 Å away), and lies 1.6 Å off the site. At a charge of +3, with one unpaired electron and 76% of the atoms' spin on two O, it has 5 O at 1.49 to 2.40 Å, where Y had 8 O at 2.30 to 2.44 Å (of which 3 O are now 2.67 to 3.40 Å away), and lies 1.1 Å off the site, and one O atom has moved 1.8 Å towards the defect's site, and two O have formed a bond of 1.39 Å.", "At a charge of +4 it can rearrange, but the best such structure that was found misses being stable by 0.69 eV where it comes nearest: it has 4 O at 1.41 to 2.00 Å, where Y had 8 O at 2.30 to 2.44 Å (of which 4 O are now 2.81 to 3.44 Å away), and lies 1.2 Å off the site, and one O atom has moved 1.6 Å towards the defect's site, and two O have formed a bond of 1.42 Å.", "The defect's own relaxation in HSE06 gained 0.75 eV at +4, 0.13 eV at +3, 0.03 eV at +2, 0.39 eV at +1, 0.03 eV at 0, 0.02 eV at −1 and 0.02 eV at −2. With self-interaction taken out, the study in r²SCAN traps a hole 1.63 eV from the valence-band top, at a charge of +1. Methods can differ by half an eV or more on such a carrier, even on one structure.", "At a charge of +1 the defect can capture an electron from the conduction-band bottom, which frees 5.23 eV. The atoms then move, by 2.3 amu^½ Å in mass-weighted distance, and give 1.45 eV to phonons, so the emission peaks at 3.79 eV. Of that relaxation, 0.40 eV is the correction for the cell's size, mostly for the ions' polarisation beyond it. The motion and its forces are only those within the cell. By the forces that set off that motion, the phonons' mean energy is 67 meV, and so the Huang–Rhys factor is 22. That makes the band 0.73 eV wide at half its height in the cold, and 0.79 eV at 300 K. The two states' parabolas cross 2.5 eV up, which is the classical barrier to capture without light. Any error in HSE06's gap passes into these energies. Stiff modes rule the phonons' mean energy, so the Huang–Rhys factor is a lower bound. This hybrid's light, as it's calculated here, wasn't checked against measurement.", "That near the valence-band top, and at so high a charge, (+3/+1) may not lie in the gap at all, given the error of the correction for the cell's size.", "In the study in r²SCAN, the last electron at a charge of −2 is bound hardly more deeply, if at all, than one that traps itself in the perfect crystal, which gains perhaps 0.25 eV with its self-interaction avoided. So it may belong or pass to the host, and that charge may not be stable. HSE06 often makes so wide a gap too narrow, by a few tenths of an eV or, in the widest, by over 2 eV, so levels may lie further from one edge or both than is given, and one just inside the true gap may be missed.", "The search can miss holes that are trapped on separate anions, and the hybrid was given a further start for them only where its notes say so, on one choice of atoms. So a state with several holes may lie lower than any here, by some tenths of an eV or more, which would move or add levels on the valence band's side."], "on DD-RSH-CAM": ["Our DFT code then relaxed the perfect cell and nine of the defect's structures in DD-RSH-CAM, on the same lattice. The perfect cell's atoms moved by up to 0.02 Å, which gained 0.08 eV, and the defect's structures were given the same moves beforehand. The valence-band top and the gap of 8.08 eV are DD-RSH-CAM's by our DFT code for the crystal's own cell, whose atoms were relaxed likewise, but on a k-mesh and with its symmetry kept. That widened the gap by 0.01 eV. DD-RSH-CAM's share of exact exchange falls from 100% at short range to 29% at long range, which is the inverse of the crystal's electronic permittivity, and is half way between at 0.3 Å.", "At a charge of +3, some of the holes are in a bond between the host's own O atoms. In DD-RSH-CAM the lowest such bond that we found in the perfect crystal, calculated likewise, has its own level (+2/0) 1.56 eV above the valence-band top. The defect's state in DD-RSH-CAM lies 0.64 eV higher than it would with such holes in such bonds far away (by that bond's energy in the first supercell), so they are taken as the host's, and that method counts no charge from +3 up. Whether a charge more positive than +1 is stable isn't known.", "At each structure's end our DFT code searched for a lower electronic state, with the net spin free. The atoms were held in that search, so it can miss a state that is lower only once they have moved. For the states that count it found none more than 0.03 eV lower.", "At a charge of +3 the defect was also relaxed from the structure and spin that it has in HSE06, which gave no clearly lower state that it holds tightly.", "With r²SCAN, VASP also relaxed the states that are stable or nearly so in a larger supercell, of 160 atoms whose images lie 12.0 Å apart, and corrected them likewise. That changed their energies by +0.04 eV at +1, +0.05 eV at 0, +0.02 eV at −1 and −0.08 eV at −2. DD-RSH-CAM wasn't run in that cell, and its energies at those charges are given the same changes. Any other charge takes the change of the nearest one that was repeated without a trapped carrier. Where its own hole is spread and not trapped, that state takes the change of the one without it.", "As the Fermi level rises through the gap, the defect's charge seems to go from +4 to +3, then +1, then 0, then −2. (+4/+3) isn't settled, and came out 0.32 eV above the valence-band top and 7.76 eV below the conduction-band bottom. (+3/+1) isn't settled, and came out 1.26 eV above the valence-band top and 6.82 eV below the conduction-band bottom. It takes more than one electron at once (negative U), and there the charge +2 lies 0.33 eV higher. (+1/0) lies 2.49 eV above the valence-band top and 5.59 eV below the conduction-band bottom. (0/−2) lies 7.29 eV above the valence-band top and 0.79 eV below the conduction-band bottom. It takes more than one electron at once (negative U), and there the charge −1 lies 0.24 eV higher.", "Counting from the valence-band top, the study from r²SCAN's energies, in HSE06's gap of 6.3 eV, has (+1/0) at 1.63 eV; (0/−1) at 5.90 eV; (−1/−2) at 5.91 eV. That puts (+1/0) 4.62 eV, (0/−1) 0.36 eV and (−1/−2) 0.34 eV below HSE06's conduction-band bottom. That study's energy at a charge of +1 isn't plain r²SCAN's, whose self-interaction tends to spread a carrier. The trapped hole's energy is taken from its orbital, as calculated in the same structure without that carrier.", "At a charge of 0, it has 3 O at 1.38 Å, where Y had 8 O at 2.30 to 2.46 Å (of which 5 O are now 2.99 to 4.10 Å away), and lies 1.6 Å off the site. At a charge of +1, with one unpaired electron and 87% of the atoms' spin on one O, it has 3 O at 1.38 Å, where Y had 8 O at 2.30 to 2.46 Å (of which 5 O are now 3.00 to 4.11 Å away), and lies 1.6 Å off the site. At a charge of −2, it has 2 O at 1.40 to 1.44 Å, where Y had 8 O at 2.30 to 2.46 Å (of which 6 O are now 2.74 to 4.14 Å away), and lies 1.6 Å off the site. At a charge of +3, with one unpaired electron and 80% of the atoms' spin on one O, it has 5 O at 1.48 to 2.39 Å, where Y had 8 O at 2.30 to 2.46 Å (of which 3 O are now 2.80 to 3.46 Å away), and lies 1.0 Å off the site, and one O atom has moved 1.9 Å towards the defect's site, and two O have formed a bond of 1.42 Å. At a charge of +4, it has 4 O at 1.39 to 2.09 Å, where Y had 8 O at 2.30 to 2.46 Å (of which 4 O are now 2.85 to 3.48 Å away), and lies 1.2 Å off the site, and one O atom has moved 1.6 Å towards the defect's site, and two O have formed a bond of 1.40 Å.", "The defect's own relaxation in DD-RSH-CAM gained 1.87 eV at +4, 0.57 eV at +3, 0.12 eV at +2, 0.82 eV at +1, 0.14 eV at 0, 0.11 eV at −1 and 0.06 eV at −2. With self-interaction taken out, the study in r²SCAN traps a hole 1.63 eV from the valence-band top, at a charge of +1. Methods can differ by half an eV or more on such a carrier, even on one structure.", "At a charge of +1 the defect can capture an electron from the conduction-band bottom, which frees 5.59 eV. The atoms then move, by 2.6 amu^½ Å in mass-weighted distance, and give 1.64 eV to phonons, so the emission peaks at 3.95 eV. Of that relaxation, 0.41 eV is the correction for the cell's size, mostly for the ions' polarisation beyond it. The motion and its forces are only those within the cell. By the forces that set off that motion, the phonons' mean energy is 66 meV, and so the Huang–Rhys factor is 25. That makes the band 0.78 eV wide at half its height in the cold, and 0.84 eV at 300 K. The two states' parabolas cross 2.4 eV up, which is the classical barrier to capture without light. Any error in DD-RSH-CAM's gap passes into these energies. Stiff modes rule the phonons' mean energy, so the Huang–Rhys factor is a lower bound. This hybrid's light, as it's calculated here, wasn't checked against measurement.", "In the study in r²SCAN, the last electron at a charge of −2 is bound hardly more deeply, if at all, than one that traps itself in the perfect crystal, which gains perhaps 0.25 eV with its self-interaction avoided. So it may belong or pass to the host, and that charge may not be stable. In our tests on oxides of Zn, Cd or main-group metals, DD-RSH-CAM's gap was usually wider than the measured one, in nine of them by 0.7 eV on average. So this gap may be too wide, and levels may lie nearer one edge or both than is given.", "The search can miss holes that are trapped on separate anions, and the hybrid was given a further start for them only where its notes say so, on one choice of atoms. So a state with several holes may lie lower than any here, by some tenths of an eV or more, which would move or add levels on the valence band's side.", "This B has no valence electron left to give once the defect's charge is 0, so at +4 the further holes are on the host's atoms."]}, "run_times": ["HSE06 single point, with a search for lower states, in our DFT code (80 atoms): 19 s on one H200.", "HSE06 relaxation, with a search for lower states, in our DFT code (80 atoms): 14 s on one H100.", "HSE06 band edges of the host in our DFT code (80 atoms): 66 s on 16 vCPUs (AMD EPYC).", "HSE06 relaxation of the host's own cell in our DFT code (80 atoms): 94 s on 8 vCPUs (AMD EPYC).", "HSE06 band edges of the host in our DFT code (80 atoms): 434 s on 8 vCPUs (Intel Xeon).", "HSE06 relaxation, with a search for lower states, in our DFT code, 10 runs (80 atoms): 616 to 2,997 s each on 8 vCPUs (Intel Xeon).", "DD-RSH-CAM single point, with a search for lower states, in our DFT code (80 atoms): 29 s on one H200.", "DD-RSH-CAM relaxation, with a search for lower states, in our DFT code (80 atoms): 17 s on one H200.", "DD-RSH-CAM band edges of the host in our DFT code (80 atoms): 80 s on 16 vCPUs (AMD EPYC).", "DD-RSH-CAM relaxation of the host's own cell in our DFT code (80 atoms): 570 s on 8 vCPUs (Intel Xeon).", "DD-RSH-CAM band edges of the host in our DFT code (80 atoms): 540 s on 8 vCPUs (Intel Xeon).", "DD-RSH-CAM relaxation, with a search for lower states, in our DFT code, 9 runs (80 atoms): 550 to 3,314 s each on 8 vCPUs (AMD EPYC, Intel Xeon).", "HSE06 single point, with a search for lower states, in our DFT code (80 atoms): 194 s on 8 vCPUs (Intel Xeon).", "DD-RSH-CAM single point, with a search for lower states, in our DFT code (80 atoms): 197 s on 8 vCPUs (Intel Xeon).", "HSE06 single point of a reference in our DFT code, 2 runs (2 to 12 atoms): 20 to 32 s each on 8 vCPUs (AMD EPYC).", "r²SCAN single point, with a search for lower states, in our DFT code, 5 runs (80 atoms): 45 to 111 s each on 8 vCPUs (AMD EPYC, Intel Xeon).", "r²SCAN single point of a reference in our DFT code, 2 runs (2 to 12 atoms): 4 to 11 s each on 8 vCPUs (AMD EPYC, Intel Xeon).", "G₀W₀ of the host in our DFT code (80 atoms): 156 s on 16 vCPUs (Intel Xeon).", "G₀W₀ of a doped supercell in our DFT code (80 atoms): 64 s on 16 vCPUs (AMD EPYC)."]}